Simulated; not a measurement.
{"formula": "CaMg5(CO3)(PO4)3(OH)", "space_group": "P-1", "property": "refractive index and optical absorption", "method": {"name": "r²SCAN+rVV10 by independent particles, moved to HSE06's gap, without excitons, local fields, phonons or spin–orbit coupling", "program": "dft", "known_error": "In our tests on 54 crystals with direct gaps over 1.2 eV, it missed the refractive index measured below the gap by 3% on average, while Abbe numbers were about a quarter too high, and absorption near the edge was often only half the measured."}, "notes": ["The onsets share the error of HSE06's gap. In our tests on 19 crystals other than halides to which it gave over 6 eV, HSE06 missed the measured gap, mostly an edge of absorption, by 0.65 eV on average, and was usually too narrow.", "The remaining notes are on the crystal's structure and ground state.", "The gap in r²SCAN+rVV10 is typically 20 to 30% too narrow, by our tests."], "structure": {"cell": {"a": 6.265, "b": 8.637, "c": 10.783, "alpha": 95.47, "beta": 100.9, "gamma": 93.25}, "sites": [["Ca", "2i", 0.1243, 0.3182, 0.0641], ["Mg", "2i", 0.0923, 0.8177, 0.6682], ["Mg", "2i", 0.3097, 0.0363, 0.8997], ["Mg", "2i", 0.3299, 0.8616, 0.4525], ["Mg", "2i", 0.3455, 0.5325, 0.6169], ["Mg", "2i", 0.4102, 0.6484, 0.1825], ["H", "2i", 0.5203, 0.8041, 0.6643], ["C", "2i", 0.1443, 0.4856, 0.3376], ["P", "2i", 0.2023, 0.9706, 0.1714], ["P", "2i", 0.2117, 0.159, 0.6086], ["P", "2i", 0.3701, 0.6691, 0.9258], ["O", "2i", 0.0084, 0.1091, 0.9125], ["O", "2i", 0.0163, 0.819, 0.4663], ["O", "2i", 0.0289, 0.5797, 0.6367], ["O", "2i", 0.146, 0.5257, 0.2268], ["O", "2i", 0.1635, 0.1277, 0.2415], ["O", "2i", 0.2025, 0.0476, 0.7105], ["O", "2i", 0.2193, 0.5743, 0.9942], ["O", "2i", 0.2353, 0.7942, 0.8637], ["O", "2i", 0.3012, 0.8531, 0.2623], ["O", "2i", 0.3213, 0.507, 0.4221], ["O", "2i", 0.3285, 0.317, 0.6715], ["O", "2i", 0.3435, 0.0892, 0.5139], ["O", "2i", 0.3698, 0.0087, 0.0889], ["O", "2i", 0.3789, 0.7626, 0.6161], ["O", "2i", 0.4396, 0.2655, 0.9623], ["O", "2i", 0.4725, 0.5746, 0.8274]], "relaxed_in": "r²SCAN+rVV10", "starting_structure": "a measured one from the Crystallography Open Database"}, "values": {"refractive_index_at_long_wavelengths": 1.61, "electronic_permittivity": 2.59, "refractive_index_at_589_nm": 1.62, "refractive_index_at_589_nm_by_polarisation": {"at 26° from b": 1.6, "at 23° from c": 1.63, "at 34° from a": 1.64}, "birefringence_at_long_wavelengths": 0.037, "birefringence_at_589_nm": 0.039, "abbe_number": 82, "onset_of_direct_absorption_at_1_per_μm_eV": 7.82, "onset_above_band_gap_eV": 0.63, "onset_of_direct_absorption_at_10_per_μm_eV": 8.42, "direct_absorption_at_589_nm_per_μm": 0, "efficiency_of_an_ideal_solar_cell_0.5_μm_thick_by_direct_absorption_percent": 0.0}, "measured": ["Measured: refractive index 1.63 (heneuite, at 589 nm, greatest principal value).", "Measured: refractive index 1.62 (heneuite, at 589 nm, middle principal value)."], "ground_state": {"method": "r²SCAN+rVV10", "program": "dft", "energy_above_hull_meV_per_atom": 0, "magnetic_order": "none"}, "notes_on_the_results": {"notes": ["Every transition is moved up by 1.25 eV, which makes the least direct gap 7.21 eV, as in HSE06. That is also its band gap, to within 0.02 eV.", "The transition across r²SCAN+rVV10's least direct gap, at Γ, is weak: its Kane energy 2|p|²/m is 0.07 eV, as a mean over polarisations. That is summed over the 2 transitions within about 0.03 eV of the lowest. The first transition at that point whose mean Kane energy is 1 eV or more lies 1.14 eV higher.", "Direct absorption that is under 1 per μm, but can still matter in a thick piece, begins at the least direct gap of 7.21 eV.", "Some polarisation reaches 1 per μm at 7.58 eV, and at 7.93 eV all of them do, a spread of 0.36 eV. The first polarisation lies nearly perpendicular to the ab plane and the last at 32° from a, 76° apart. In between, the strongest absorption falls back to 0.97 per μm, at 7.74 eV.", "Up to 14 eV, the mean ε₂, smoothed by 0.1 eV, has a peak of 2.8 at 12.2 eV."]}, "run_times": {"this_property": ["HSE06 single point with band energies (54 atoms, 12 k-points, bands at 6 k-points): 45 s on 16 vCPUs (AMD EPYC).", "r²SCAN+rVV10 single point with independent-particle optics (54 atoms, 40 k-points, 329 bands, k·p interpolation between the k-points): 93 s on 16 vCPUs (AMD EPYC).", "r²SCAN+rVV10 single point with independent-particle optics (54 atoms, 40 k-points, 1 k-point for the optics, 107 empty bands): 52 s on 16 vCPUs (AMD EPYC).", "Together these used 51 vCPU-minutes."]}}